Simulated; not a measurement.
{"film": "Mo", "face": "Mo(110)", "precursor": "MoCp(CO)2(NO)", "co_reactants": ["(CH3)2NNH2"], "abbreviations": {"CpH": "cyclopentadiene, C5H6", "Cp": "cyclopentadienyl, C5H5"}, "about": "A calculated cycle of thermal atomic layer deposition (ALD), in growth on one face of the film itself, so it says nothing of nucleation on another material. Its values are calculated, and use a measurement only where they say so. The precursor and the process may never have been tried, and volatility wasn't calculated. * marks an adsorbed species, (g) a gas and (s) a solid. Formulas show which atoms are joined, and no multiple bonds.", "caveat": "In rev-vdW-DF2's tests of this slab with Cl, CO and an adatom, a finer k-mesh than the energies' moved an energy of adsorption by up to 0.03 eV (1.5%), a wider cell (where the site was the same) by 0.02 eV (0.8%), and more held layers by 0.02 eV (0.9%), where the percentages are of those energies' mean size. ", "series": ["Thermal ALD on Mo(110) with (CH3)2NNH2, in which the metal's precursor changes", "Thermal ALD on Mo(110) from MoCp(CO)2(NO), in which the co-reactant changes", "Thermal ALD from MoCp(CO)2(NO) and (CH3)2NNH2, in which the film or its face changes"], "conditions": "MoCp(CO)2(NO) at 10 Pa for 2 s, then (CH3)2NNH2 at 100 Pa for 10 s, each followed by 5 s in vacuum.", "method": {"slab": "The slab was cut from the crystal at rev-vdW-DF2's lattice (a = 3.149 Å), and is 6.7 Å thick, with its lowest 50% of atoms held.", "dft": "Plane-wave PAW DFT in our DFT code. Each adsorbed fragment and each step was calculated alone on a slab about 11 to 14 Å wide. Learned potentials proposed poses and paths, and rev-vdW-DF2 gave the structures and the adsorbates' harmonic vibrations. r²SCAN+rVV10, optB88-vdW and RPBE are single points on those. optB88-vdW is close kin to rev-vdW-DF2, so their agreement shows little. RPBE has no dispersion, and can leave a molecule unbound on those structures, which acts as a false barrier to its landing, so its kinetics means little for bulky precursors.", "network": "The steps were listed by rule: the loss of each ligand, the scissions of small fragments, chosen transfers of H and of ligands, and the ways to volatile products. A step outside that list may be faster. A metal complex or silane that any of our cycles doses is taken only in the pose in which it lands, even where a step makes it on the face. Some have a form that is lower by 0.2 to about 2 eV, so such a step can be far too slow. A larger ligand breaks down only by the one or two routes that a rough search with the learned potential PET-MAD found easiest, and takes H in one order. That choice matters: for one Ru precursor, adding other cycles' carbon fragments cut the growth 7 to 600 times, and the precursor's own deposition thousands of times.", "rates": "Harmonic transition-state theory, on the adsorbates' own modes less a saddle's lowest, with those under 50 cm⁻¹ raised to that, and ideal gases with their full entropy. There's no tunnelling, and equivalent paths count once. Diffusion and a molecule's landing in its adsorbed state are assumed to have no barrier. An atom joins or leaves a solid, with no barrier, as a bare adatom. On a flat face a lone one usually lies well above the solid, so the last ligand may leave more easily at a real step or island. A metal atom can also do so with one of the face's O, as at a kink, and in a further run with one halogen. Either can give etching, which may or may not be real. Where DFT's layers of a compound film's own elements, or of Al or Zn, gather into islands, atoms also pass straight between those and the solids, which can speed etching as well as growth, though a step's values are a lone adatom's. Other atoms first have to leave theirs.", "simulation": "Our own mean-field rate equations, with 15 sites a nm² and nothing fitted to measurements, ran from the clean face for up to 100 cycles. Residues can go on building up for thousands, so even a growth that isn't marked as still changing may later fall, or stop. By-products never return, one with a metal, Si or B but no C or H leaves no faster than its vapour pressure in that functional allows (where it isn't also a reactant, and the calculated solids and 100 Pa of O2 can make it up; RPBE's is often many powers of ten above the others', and can give false etching), and the face keeps its structure. In a cycle, residues stay on top and block the face, and a solid that their chemical potentials favour is only noted. The precursor was also run by itself, on the steps that all its cycles on this face share, and once more with its metal's carbides, nitrides, oxides and phosphides free to grow and one atomic layer of the film within reach. Any carbon of its own can also become graphite, with no barrier, in a third such run, and in no other. In those three its own O, and its N except on a nitride, are crowded as its other fragments are. No other solid has a surface of its own, so the model can miss the growth of an oxide that ends a real window. The cycles ended sooner only where they repeated exactly, or were very slow to integrate. Any others are marked as still changing if their deposit varied by over 5% plus 0.005 atoms a nm² in the last 30, unless they swing. A swing's mean can depend on the time steps. Bare foreign adatoms that are under 1e-20 a site name no solid, unless the face also holds islands of them, or bare carbon chains.", "crowding": "A fragment's binding weakens as in DFT's layers of it, or of one with the same two or more atoms other than H, and steeply beyond the densest, which a small cell can make too sharp for a large ligand. Any other, and NH3, is raised by the layer's spreading pressure times its van der Waals footprint, and if it's volatile by at most its binding. Any attraction in DFT's layers is left out, unless single atoms gather into islands. A gas with a calculated vapour pressure counts as volatile above 1e-4 Pa, a sharp switch that can itself start or stop the growth. Only this cycle's own layers lend their curves, so another cycle on this face may crowd the same fragment differently. A molecule that may lie on top of the layer takes almost no room, so one that evaporates slowly can pile up past a layer. A metal complex's saddle is raised as its reactants are, and any other by the mean of its two sides. There are no hydrogen bonds between unlike species, so NH3 and H2O are hindered too much. In 5678 of our rev-vdW-DF2 calculations of a fragment or a saddle in a layer of another, made after this rule was chosen, the mean rise was 0.52 eV, and 0.80 eV by this rule, whose mean error was 0.50 eV (77% of the rises' mean size). 40% of those layers were of O, CO, Cl or F, and 75% on pure metals. A full layer can jam, since a step's products need their whole size in it, which can give a false lack of growth. Growth can be very sensitive to those sizes: making one residue 7% smaller cut one cycle's a hundredfold, and giving fragments that differ only in H their own sizes, in place of one, moved some onsets by over 200 K, in several functionals alike. The model also assumes that H crowds only H, that bare metal atoms crowd only each other, that a co-reactant's own O, N, halogen, Si, B, Al or Zn species crowd only each other (but for O beside a halide or oxide precursor), and that all the rest crowd each other. In DFT's layers those groups do crowd each other. The assumption stands in for a real layer's defects and for reactions on top of it, so the groups' amounts can add up to more than a real face holds. One further run has a single group. Where a layer was calculated in two cells, and its lone fragment binds more strongly in the wider one than in the narrower, that gain is left out, as is any smaller repulsion."}, "checks_against_measurements": ["This model missed our pass mark against published processes (70% of each outcome right, and temperatures within 50 K, better than guessing their median and 75% in order). So did an earlier version, whose cases guided its changes. It ran at its own doses, on flat faces, and is fitted to no case, but wasn't built blind to any. Growth counted, self-limited or not, at any temperature that the paper tried, unless one foreign solid stayed favoured. The figures are rev-vdW-DF2's. Its new cases are too few for a pass. Of 6 processes that grew the metal, it grew it in 3, but all of those are just old cases with one more dose. In 6 that grew an oxide or a nitride, it grew no metal, but nothing else either. For 7 precursors, its temperatures of decomposition were a mean 219 K from the published ones (42% of the absolute temperature; +162 K with its sign), or 120 K (23%; +40 K) if their carbon can become graphite, against 85 K for guessing their median. Many of the published ones are only upper bounds, and one is disputed. On the old cases, which are no test of the changes, it grew the metal in 19 of the 24 that did (RPBE in 4, and rev-vdW-DF2 in 2 if every adsorbate crowds every other), and wrongly in 3 of the 11 that didn't. It was off by 78 K (16%; +58 K) in 18 lowest reported temperatures of growth, against 47 K for guessing, and by 267 K (50%; +255 K) in 8 of decomposition, or 126 K (24%; +37 K) with graphite, against 86 K. Temperatures outside 50 to 650 °C count as those ends, and without graphite 9 of the 15 precursors didn't decompose below 650 °C. Most of the processes that grew the metal burn the ligands of Ru, Rh or Ir, and none confirms the model's growth from a chloride, or of a silicide or an aluminide.", "Against the tabulated enthalpies of 26 whole reactions of 12 precursors (halides, carbonyls and RuO₄), for each molecule of precursor, the mean absolute error was 1.57 eV (47% of the mean size) in rev-vdW-DF2, 1.59 (47%) in r²SCAN+rVV10, 1.94 (57%) in optB88-vdW and 1.76 (52%) in RPBE. Every one was too far uphill in every method, so the methods' spread doesn't show this error. VASP repeated three of them in all but RPBE, and was a further 0.05 to 0.36 eV uphill (2% to 13% of the error). In rev-vdW-DF2, 93 differences between them of over 0.3 eV (5.1 on average) were 15% off, and 95% had the right sign. So rev-vdW-DF2 missed our pass mark (0.5 eV and 15%). For 3 that burn two precursors' ligands, the mean absolute error was 5.53 eV (8.9% of the mean size) in rev-vdW-DF2, 4.46 (7.1%) in r²SCAN+rVV10, 5.67 (9.1%) in optB88-vdW and 4.88 (7.8%) in RPBE. So rev-vdW-DF2 missed our pass mark (the same).", "Against 15 barriers of small molecules on Ru, Rh, Ir and NiAl, derived from measurements (three are those of functionals that match molecular beams, one of them RPBE), the mean absolute error was 0.41 eV (46% of the mean size) in rev-vdW-DF2, 0.50 (55%) in r²SCAN+rVV10, 0.35 (39%) in optB88-vdW and 0.16 (18%) in RPBE. On average rev-vdW-DF2 put the 7 from the gas 0.56 eV (77%) too low, the 5 splittings on the surface 0.29 eV (31%) too low and the 3 recombinations 0.28 eV (22%) too high. In rev-vdW-DF2, 29 differences between them of over 0.2 eV (0.87 on average) were 58% off, and 86% had the right sign. So rev-vdW-DF2 missed our pass mark (0.2 eV and 25%, with differences under 50% off and 85% right in sign). RPBE met it. Trends between faces are barely tested. No measured case had a halogen, a precursor or a large ligand, or was on Mo or a silicide.", "Against 9 binding energies of H, O and small molecules on Ru, Rh and Ir, derived from measurements, the mean absolute error was 0.33 eV (29% of the mean size) in rev-vdW-DF2, 0.49 (43%) in r²SCAN+rVV10, 0.33 (29%) in optB88-vdW and 0.29 (25%) in RPBE. In rev-vdW-DF2, all of them were too strong. RPBE's error is mostly that of NH₃ and two alkanes, which it binds too weakly or not at all. In rev-vdW-DF2, 7 differences between them of over 0.2 eV (0.61 on average) were 25% off, and 100% had the right sign. So rev-vdW-DF2 missed our pass mark (0.2 eV and 25%, with differences under 50% off and 85% right in sign). Trends between faces are barely tested. No measured case had a halogen, a precursor or a large ligand, or was on Mo or a compound."], "this_network": {"fragments": 107, "steps": {"with a saddle": 167, "with no saddle on their lowest proposed path": 4, "with an estimated top": 8}, "layers": 18}, "how_steps_are_given": "Each functional's list is the reaction energy and the barrier (electronic, in eV), and log10 of the rate constant per second at 200, 300 and 400 °C. All are for the bare face, and count from reactants that lie apart, so crowding changes them. A rate is the constant times each reactant's coverage, and a landing's is for one site at its dose's pressure. The bonds and the prefactor are rev-vdW-DF2's, and the prefactor goes with the electronic barrier at 300 °C. The lists of fastest steps rank only scissions, chosen transfers and desorption, and not additions or most other reverse steps, which may be faster.", "cycle": {"simulation": "rev-vdW-DF2's at 400 °C", "outcome": "no growth of Mo, with solid C favoured", "route": "A closed route for one unit of film, which doesn't run at any useful rate. It's pieced together from the commonest steps in any of that simulation's cycles, with a preference for taking up a co-reactant and for ordinary by-products.", "net": {"reaction": "MoCp(CO)2(NO)(g) + 4/9 (CH3)2NNH2(g) → Mo(s) + 5/6 CpH(g) + 4/9 CH3NCH2(g) + 3/2 CO2(g) + 4/3 HCN(g) + 1/18 N2(g)", "electronic energy, and free energy at 200, 300 and 400 °C with each gas at 1 bar, in eV": {"rev-vdW-DF2": [0.45, -1.59, -1.97, -2.36], "r²SCAN+rVV10": [0.46, -1.57, -1.96, -2.34], "optB88-vdW": [0.43, -1.6, -1.99, -2.37], "RPBE": [0.05, -1.99, -2.37, -2.76]}, "agreement": "The functionals agree on the sign at 300 °C, where they differ by up to 0.41 eV, or 20% of its mean size.", "by_other_methods": {"about": "Enthalpy at 298 K, partly from measurement. The gases and the solid's free atoms are in each method, in Gaussians, with rev-vdW-DF2's vibrations. The atoms condense by their elements' measured enthalpies of sublimation (CRC Handbook, 2000), and a compound forms from its elements in rev-vdW-DF2. It has no spin–orbit coupling, whose lowering of a heavy atom would put deposition further downhill. No rate or simulation uses it. Against the tabulated enthalpies of 12 reductions of gaseous halides and oxides by H₂, the mean absolute error was 0.46 eV (20% of the mean size) in ωB97M-V, 0.55 (23%) in ωB97M(2) and 0.35 (15%) in CCSD(T). So ωB97M-V missed our pass mark (0.5 eV and 15%). On the 26 reactions by which the slabs' methods were checked, the mean absolute error was 0.72 eV (21% of the mean size) in ωB97M-V, 0.85 (25%) in ωB97M(2) and 0.32 (9.4%) in CCSD(T). On the 3 that burn ligands, the mean absolute error was 1.68 eV (2.7% of the mean size) in ωB97M-V, 1.68 (2.7%) in ωB97M(2) and 0.32 (2.1%) in CCSD(T) (on the 1 that gave a value). No scored case had Rh or Ir.", "enthalpy_at_25_°C_eV": {"CCSD(T)": -0.9, "ωB97M-V": -1.54, "ωB97M(2)": -0.49}}}, "doses": [{"dose": "MoCp(CO)2(NO)", "sum": "MoCp(CO)2(NO)(g) → Mo(s) + 5/6 CpH(g) + 3/2 CO2(g) + 2/3 C2* + N*", "steps": [{"step": "MoCp(CO)2(NO)(g) → MoCp(CO)2(NO)*", "rev-vdW-DF2": [-6.14, 0.0, 3.7, 3.7, 3.6], "r²SCAN+rVV10": [-6.77, 0.0, 3.7, 3.7, 3.6], "optB88-vdW": [-5.96, 0.0, 3.7, 3.7, 3.6], "RPBE": [-3.51, 0.0, 3.7, 3.7, 3.6]}, {"step": "MoCp(CO)2(NO)* → MoCpN(CO)2* + O*, with no saddle by assumption", "note": "Many starts of MoCp(CO)2(NO)* fell apart as they relaxed on the learned potential PET-MAD, so the simulation lets it split and rejoin with no saddle, beside any path that has one. DFT didn't test that.", "reaction_energy_eV": {"rev-vdW-DF2": -3.84, "r²SCAN+rVV10": -4.08, "optB88-vdW": -3.86, "RPBE": -3.71}}, {"step": "MoCpN(CO)2* → MoCpN(CO)* + CO*", "rev-vdW-DF2": [0.58, 1.05, 2.3, 4.2, 5.6], "r²SCAN+rVV10": [0.51, 1.08, 2.0, 4.0, 5.4], "optB88-vdW": [0.52, 1.01, 2.7, 4.6, 5.9], "RPBE": [0.33, 0.98, 3.0, 4.9, 6.1], "bonds_at_the_saddle": "Mo–C 2.70 Å", "log10_prefactor": 13.5}, {"step": "MoCpN(CO)* → MoCpN* + CO*", "rev-vdW-DF2": [0.7, 0.82, 4.5, 6.0, 7.1], "r²SCAN+rVV10": [0.72, 0.92, 3.4, 5.2, 6.4], "optB88-vdW": [0.74, 0.75, 5.2, 6.7, 7.7], "RPBE": [0.97, 0.97, 4.1, 5.8, 7.0], "bonds_at_the_saddle": "Mo–C 2.83 Å", "log10_prefactor": 13.2}, {"step": "MoCpN* → MoN* + (Cp)*", "rev-vdW-DF2": [0.29, 0.82, 3.9, 5.4, 6.5], "r²SCAN+rVV10": [0.32, 0.87, 3.4, 5.0, 6.2], "optB88-vdW": [0.32, 0.86, 3.5, 5.1, 6.3], "RPBE": [0.32, 0.91, 2.9, 4.6, 5.9], "bonds_at_the_saddle": "Mo–C 3.71 Å", "log10_prefactor": 12.6}, {"step": "(Cp)* → CHCHCHCHCH*", "times": "1/6", "rev-vdW-DF2": [-0.53, 0.63, 6.7, 7.8, 8.6], "r²SCAN+rVV10": [-0.61, 0.65, 6.6, 7.7, 8.5], "optB88-vdW": [-0.52, 0.66, 6.4, 7.6, 8.4], "RPBE": [-0.46, 0.69, 6.2, 7.4, 8.2], "bonds_at_the_saddle": "C–C 2.00 Å", "log10_prefactor": 13.4}, {"step": "CHCHCHCHCH* → CHCHCCHCH* + H*", "times": "1/6", "rev-vdW-DF2": [-0.44, 0.43, 10.5, 11.0, 11.4], "r²SCAN+rVV10": [-0.53, 0.4, 10.7, 11.2, 11.6], "optB88-vdW": [-0.42, 0.48, 9.9, 10.5, 11.0], "RPBE": [-0.38, 0.49, 9.8, 10.5, 10.9], "bonds_at_the_saddle": "C–H 1.54 Å", "log10_prefactor": 14.8}, {"step": "CHCHCCHCH* → CHCHC* + C2H2*", "times": "1/6", "rev-vdW-DF2": [-0.74, 0.59, 7.0, 8.1, 8.9], "r²SCAN+rVV10": [-0.89, 0.61, 6.8, 7.9, 8.7], "optB88-vdW": [-0.68, 0.65, 6.4, 7.6, 8.4], "RPBE": [-0.75, 0.61, 6.9, 8.0, 8.8], "bonds_at_the_saddle": "C–C 1.98 Å", "log10_prefactor": 13.3}, {"step": "CHCHC* → CHC* + CH*", "times": "1/6", "rev-vdW-DF2": [-0.91, 0.38, 9.2, 9.9, 10.3], "r²SCAN+rVV10": [-1.03, 0.37, 9.4, 10.0, 10.4], "optB88-vdW": [-0.91, 0.4, 9.0, 9.7, 10.2], "RPBE": [-0.94, 0.39, 9.2, 9.8, 10.3], "bonds_at_the_saddle": "C–C 1.86 Å", "log10_prefactor": 13.2}, {"step": "C2H2* → CHC* + H*", "times": "1/6", "rev-vdW-DF2": [-0.03, 1.07, 3.5, 5.3, 6.5], "r²SCAN+rVV10": [-0.08, 1.12, 3.0, 4.8, 6.1], "optB88-vdW": [-0.01, 1.1, 3.2, 5.0, 6.3], "RPBE": [0.01, 1.12, 3.0, 4.9, 6.2], "bonds_at_the_saddle": "C–H 1.69 Å", "log10_prefactor": 14.7}, {"step": "CHC* → C2* + H*", "times": "1/3", "rev-vdW-DF2": [-0.15, 1.0, 3.8, 5.5, 6.6], "r²SCAN+rVV10": [-0.21, 1.02, 3.6, 5.3, 6.5], "optB88-vdW": [-0.14, 1.05, 3.3, 5.1, 6.3], "RPBE": [-0.1, 1.05, 3.3, 5.0, 6.3], "bonds_at_the_saddle": "C–H 1.39 Å", "log10_prefactor": 14.3}, {"step": "MoN* → Mo* + N*", "rev-vdW-DF2": [0.04, 0.52, 7.6, 8.5, 9.2], "r²SCAN+rVV10": [0.01, 0.5, 7.8, 8.7, 9.4], "optB88-vdW": [0.0, 0.49, 7.9, 8.8, 9.4], "RPBE": [-0.03, 0.49, 7.9, 8.8, 9.4], "bonds_at_the_saddle": "Mo–N 2.98 Å", "log10_prefactor": 13.1}, {"step": "CO* → C* + O*", "times": "1/2", "rev-vdW-DF2": [-1.73, 0.83, 3.9, 5.4, 6.4], "r²SCAN+rVV10": [-1.88, 0.9, 3.1, 4.7, 5.8], "optB88-vdW": [-1.71, 0.82, 4.0, 5.4, 6.4], "RPBE": [-1.4, 1.03, 1.8, 3.6, 4.9], "bonds_at_the_saddle": "C–O 1.88 Å", "log10_prefactor": 12.7}, {"step": "CO* + O* → CO2*", "times": "3/2", "rev-vdW-DF2": [1.47, 1.74, -5.9, -2.7, -0.4], "r²SCAN+rVV10": [1.56, 1.86, -7.2, -3.8, -1.3], "optB88-vdW": [1.51, 1.76, -6.1, -2.8, -0.5], "RPBE": [1.58, 1.77, -6.2, -2.9, -0.6], "bonds_at_the_saddle": "C–O 1.66 Å", "log10_prefactor": 12.6}, {"step": "CO2* → CO2(g)", "times": "3/2", "rev-vdW-DF2": [1.55, 1.55, 0.1, 3.0, 5.0], "r²SCAN+rVV10": [1.77, 1.77, -2.2, 1.0, 3.3], "optB88-vdW": [1.54, 1.54, 0.2, 3.1, 5.1], "RPBE": [0.58, 0.58, 10.5, 11.6, 12.3], "log10_prefactor": 16.7}, {"step": "CH* → C* + H*", "times": "1/6", "rev-vdW-DF2": [-0.01, 1.11, 2.3, 4.2, 5.5], "r²SCAN+rVV10": [-0.03, 1.18, 1.5, 3.5, 4.9], "optB88-vdW": [0.04, 1.17, 1.6, 3.6, 5.0], "RPBE": [0.16, 1.24, 0.9, 3.0, 4.5], "bonds_at_the_saddle": "C–H 1.53 Å", "log10_prefactor": 13.9}, {"step": "(Cp)* + H* → CpH*", "times": "5/6", "rev-vdW-DF2": [0.68, 0.93, 3.5, 5.2, 6.4], "r²SCAN+rVV10": [0.73, 0.98, 2.9, 4.7, 6.0], "optB88-vdW": [0.66, 0.98, 3.0, 4.7, 6.0], "RPBE": [0.63, 0.95, 3.3, 5.0, 6.2], "bonds_at_the_saddle": "C–H 1.48 Å", "log10_prefactor": 13.3}, {"step": "CpH* → CpH(g)", "times": "5/6", "rev-vdW-DF2": [2.52, 2.52, -8.9, -4.2, -0.9], "r²SCAN+rVV10": [2.81, 2.81, -12.0, -6.7, -3.1], "optB88-vdW": [2.36, 2.36, -7.2, -2.8, 0.3], "RPBE": [1.12, 1.12, 6.1, 8.1, 9.6], "log10_prefactor": 18.0}, {"step": "2 C* → C2*", "times": "1/3", "rev-vdW-DF2": [-0.13, 1.65, -4.3, -1.3, 0.9], "r²SCAN+rVV10": [-0.1, 1.72, -5.0, -1.9, 0.4], "optB88-vdW": [-0.21, 1.57, -3.5, -0.6, 1.4], "RPBE": [-0.35, 1.39, -1.5, 1.1, 2.8], "bonds_at_the_saddle": "C–C 2.06 Å", "log10_prefactor": 13.2}, {"step": "Mo* → Mo(s)", "reaction_energy_eV": {"rev-vdW-DF2": -1.12, "r²SCAN+rVV10": -1.18, "optB88-vdW": -1.03, "RPBE": -0.99}}]}, {"dose": "(CH3)2NNH2", "sum": "4/9 (CH3)2NNH2(g) + 2/3 C2* + N* → 4/9 CH3NCH2(g) + 4/3 HCN(g) + 1/18 N2(g)", "steps": [{"step": "(CH3)2NNH2(g) → (CH3)2NNH2*", "times": "4/9", "rev-vdW-DF2": [-1.78, 0.0, 5.0, 5.0, 4.9], "r²SCAN+rVV10": [-1.97, 0.0, 5.0, 5.0, 4.9], "optB88-vdW": [-1.8, 0.0, 5.0, 5.0, 4.9], "RPBE": [-0.61, 0.0, 5.0, 4.8, 4.2]}, {"step": "(CH3)2NNH2* → N(CH3)2* + NH2*", "times": "4/9", "rev-vdW-DF2": [-2.32, 0.34, 10.8, 11.3, 11.7], "r²SCAN+rVV10": [-2.42, 0.45, 9.6, 10.3, 10.8], "optB88-vdW": [-2.35, 0.29, 11.3, 11.7, 12.0], "RPBE": [-2.22, 0.32, 10.9, 11.4, 11.8], "bonds_at_the_saddle": "N–N 1.84 Å", "log10_prefactor": 14.3}, {"step": "N(CH3)2* → CH3NCH2* + H*", "times": "4/9", "rev-vdW-DF2": [-0.8, 0.67, 7.1, 8.1, 8.8], "r²SCAN+rVV10": [-0.91, 0.65, 7.3, 8.3, 8.9], "optB88-vdW": [-0.7, 0.78, 5.9, 7.1, 8.0], "RPBE": [-0.68, 0.76, 6.1, 7.3, 8.1], "bonds_at_the_saddle": "C–H 1.40 Å", "log10_prefactor": 14.0}, {"step": "CH3NCH2* → CH3NCH2(g)", "times": "4/9", "rev-vdW-DF2": [2.67, 2.67, -10.3, -5.4, -2.0], "r²SCAN+rVV10": [2.92, 2.92, -13.1, -7.7, -4.0], "optB88-vdW": [2.59, 2.59, -9.5, -4.8, -1.5], "RPBE": [1.6, 1.6, 1.0, 3.9, 5.9], "log10_prefactor": 18.0}, {"step": "C2* → 2 C*", "times": "2/3", "rev-vdW-DF2": [0.13, 1.78, -5.2, -2.0, 0.3], "r²SCAN+rVV10": [0.1, 1.82, -5.6, -2.3, 0.1], "optB88-vdW": [0.21, 1.78, -5.1, -1.9, 0.4], "RPBE": [0.35, 1.74, -4.7, -1.5, 0.7], "bonds_at_the_saddle": "C–C 2.06 Å", "log10_prefactor": 13.7}, {"step": "NH2* → NH* + H*", "times": "4/9", "rev-vdW-DF2": [-0.92, 0.52, 9.3, 10.0, 10.5], "r²SCAN+rVV10": [-1.03, 0.5, 9.5, 10.1, 10.6], "optB88-vdW": [-0.89, 0.59, 8.5, 9.3, 9.9], "RPBE": [-0.81, 0.62, 8.2, 9.1, 9.7], "bonds_at_the_saddle": "N–H 1.27 Å", "log10_prefactor": 14.5}, {"step": "NH* → H* + N*", "times": "4/9", "rev-vdW-DF2": [-0.2, 1.16, 2.6, 4.5, 5.9], "r²SCAN+rVV10": [-0.25, 1.21, 2.1, 4.1, 5.5], "optB88-vdW": [-0.2, 1.22, 2.0, 4.0, 5.4], "RPBE": [-0.2, 1.19, 2.4, 4.3, 5.7], "bonds_at_the_saddle": "N–H 1.30 Å", "log10_prefactor": 14.8}, {"step": "C* + N* → CN*", "times": "4/3", "rev-vdW-DF2": [0.51, 1.96, -7.7, -4.1, -1.5], "r²SCAN+rVV10": [0.58, 2.09, -9.1, -5.2, -2.5], "optB88-vdW": [0.52, 1.95, -7.5, -4.0, -1.4], "RPBE": [0.43, 1.84, -6.4, -3.0, -0.6], "bonds_at_the_saddle": "C–N 1.88 Å", "log10_prefactor": 13.2}, {"step": "CN* + H* → HCN*", "times": "4/3", "rev-vdW-DF2": [0.12, 1.24, 0.5, 2.8, 4.4], "r²SCAN+rVV10": [0.18, 1.32, -0.4, 2.1, 3.8], "optB88-vdW": [0.11, 1.25, 0.4, 2.7, 4.3], "RPBE": [0.08, 1.24, 0.5, 2.8, 4.4], "bonds_at_the_saddle": "C–H 1.65 Å", "log10_prefactor": 13.7}, {"step": "HCN* → HCN(g)", "times": "4/3", "rev-vdW-DF2": [3.36, 3.36, -18.3, -12.1, -7.8], "r²SCAN+rVV10": [3.65, 3.65, -21.4, -14.7, -10.0], "optB88-vdW": [3.23, 3.23, -16.9, -11.0, -6.8], "RPBE": [2.58, 2.58, -9.9, -5.2, -1.9], "log10_prefactor": 17.4}, {"step": "2 N* → N2*", "times": "1/18", "rev-vdW-DF2": [1.97, 2.59, -13.7, -8.9, -5.6], "r²SCAN+rVV10": [2.1, 2.78, -15.8, -10.7, -7.0], "optB88-vdW": [2.07, 2.63, -14.1, -9.3, -5.8], "RPBE": [2.01, 2.6, -13.8, -9.0, -5.6], "bonds_at_the_saddle": "N–N 1.82 Å", "log10_prefactor": 13.8}, {"step": "N2* → N2(g)", "times": "1/18", "rev-vdW-DF2": [1.61, 1.61, -0.6, 2.4, 4.4], "r²SCAN+rVV10": [1.8, 1.8, -2.6, 0.7, 3.0], "optB88-vdW": [1.5, 1.5, 0.6, 3.3, 5.2], "RPBE": [0.78, 0.78, 8.3, 9.7, 10.6], "log10_prefactor": 16.5}]}]}, "competing_reactions": {"fastest_steps_of_each_reactant_and_ligand": {"MoCp(CO)2(NO)*": [{"step": "MoCp(CO)2(NO)* → MoCpN(CO)2* + O*, with no saddle by assumption", "values": "as above"}, {"step": "MoCp(CO)2(NO)* → MoCp(CO)(NO)* + CO*", "rev-vdW-DF2": [-0.04, 0.55, 7.5, 8.5, 9.2], "r²SCAN+rVV10": [-0.13, 0.54, 7.6, 8.6, 9.3], "optB88-vdW": [-0.08, 0.53, 7.6, 8.6, 9.3], "RPBE": [-0.17, 0.59, 7.0, 8.1, 8.9], "bonds_at_the_saddle": "Mo–C 2.58 Å", "log10_prefactor": 13.3}, {"step": "MoCp(CO)2(NO)* → MoCp(CO)2* + NO*", "rev-vdW-DF2": [-0.37, 0.52, 7.4, 8.3, 9.0], "r²SCAN+rVV10": [-0.49, 0.51, 7.4, 8.4, 9.0], "optB88-vdW": [-0.37, 0.53, 7.2, 8.2, 8.9], "RPBE": [-0.38, 0.55, 7.0, 8.0, 8.7], "bonds_at_the_saddle": "Mo–O 2.92 Å", "log10_prefactor": 12.8}, {"step": "MoCp(CO)2(NO)* → MoCp(CO)2(NO)(g)", "rev-vdW-DF2": [6.14, 6.14, -44.8, -33.3, -25.3], "r²SCAN+rVV10": [6.77, 6.77, -51.5, -38.9, -30.0], "optB88-vdW": [5.96, 5.96, -42.8, -31.7, -23.9], "RPBE": [3.51, 3.51, -16.7, -10.2, -5.6], "log10_prefactor": 20.7}], "(CH3)2NNH2*": [{"step": "(CH3)2NNH2* → N(CH3)2* + NH2*", "values": "as above"}, {"step": "(CH3)2NNH2* → CH3N(CH2)NH2* + H*", "rev-vdW-DF2": [-0.79, 0.5, 8.8, 9.4, 9.9], "r²SCAN+rVV10": [-0.89, 0.52, 8.5, 9.3, 9.8], "optB88-vdW": [-0.68, 0.58, 7.9, 8.7, 9.3], "RPBE": [-0.56, 0.63, 7.3, 8.2, 8.9], "bonds_at_the_saddle": "C–H 1.43 Å", "log10_prefactor": 13.8}, {"step": "(CH3)2NNH2* → (CH3)2NNH2(g)", "rev-vdW-DF2": [1.78, 1.78, -0.2, 3.0, 5.1], "r²SCAN+rVV10": [1.97, 1.97, -2.2, 1.3, 3.7], "optB88-vdW": [1.8, 1.8, -0.4, 2.7, 4.9], "RPBE": [0.61, 0.61, 12.3, 13.1, 13.1], "log10_prefactor": 18.6}], "(Cp)*": [{"step": "(Cp)* → CHCHCHCHCH*", "values": "as above"}, {"step": "(Cp)* → cyclo[CCHCHCHCH]* + H*", "rev-vdW-DF2": [-0.31, 0.75, 6.2, 7.3, 8.2], "r²SCAN+rVV10": [-0.41, 0.75, 6.2, 7.4, 8.2], "optB88-vdW": [-0.29, 0.8, 5.7, 6.9, 7.8], "RPBE": [-0.27, 0.78, 5.9, 7.1, 8.0], "bonds_at_the_saddle": "C–H 1.51 Å", "log10_prefactor": 14.0}], "CO*": [{"step": "CO* → C* + O*", "values": "as above"}, {"step": "CO* → CO(g)", "rev-vdW-DF2": [1.97, 1.97, -4.7, -1.1, 1.4], "r²SCAN+rVV10": [2.17, 2.17, -6.7, -2.8, -0.1], "optB88-vdW": [1.91, 1.91, -4.0, -0.5, 1.8], "RPBE": [1.45, 1.45, 0.9, 3.5, 5.3], "log10_prefactor": 16.2}], "NO*": [{"step": "NO* → N* + O*", "note": "Its lowest proposed path had no saddle. Any further barrier is the height of a pose on that path over the lowest one.", "rev-vdW-DF2": [-3.16, 0.0, 13.0, 13.1, 13.1], "r²SCAN+rVV10": [-3.37, 0.0, 13.0, 13.1, 13.1], "optB88-vdW": [-3.22, 0.0, 13.0, 13.1, 13.1], "RPBE": [-3.12, 0.0, 13.0, 13.1, 13.1], "log10_prefactor": 13.1}, {"step": "NO* → NO(g)", "rev-vdW-DF2": [3.82, 3.82, -23.5, -16.5, -11.5], "r²SCAN+rVV10": [3.96, 3.96, -24.9, -17.7, -12.6], "optB88-vdW": [3.8, 3.8, -23.2, -16.2, -11.4], "RPBE": [2.97, 2.97, -14.3, -8.9, -5.1], "log10_prefactor": 17.2}]}, "the_precursor_alone": {"about": "One dose and purge of the precursor on the clean face at 400 °C, in rev-vdW-DF2's simulation.", "gases_given_off_less_taken_up_per_nm2": {"MoCp(CO)2(NO)(g)": -2.1, "CO(g)": 1.9, "H2(g)": 0.34, "N2(g)": 0.014, "HCN(g)": 0.0063}, "left_on_each_nm2": {"O*": 2.4, "MoCpN(CO)*": 1.9, "C2*": 0.4, "C*": 0.21, "N*": 0.11}, "one_of_its_routes": "MoCp(CO)2(NO)(g) → MoCpN(CO)* + CO(g) + O*", "steps": [{"step": "MoCp(CO)2(NO)(g) → MoCp(CO)2(NO)*", "values": "as above"}, {"step": "MoCp(CO)2(NO)* → MoCpN(CO)2* + O*, with no saddle by assumption", "values": "as above"}, {"step": "MoCpN(CO)2* → MoCpN(CO)* + CO*", "values": "as above"}, {"step": "CO* → CO(g)", "values": "as above"}]}, "by_thermodynamics": {"about": "Each reactant's most favourable overall reaction by itself or with the film, whatever its rate, among the calculated solids and this network's gases, by rev-vdW-DF2's free energy at 300 °C.", "MoCp(CO)2(NO)": {"reaction": "33/2 Mo(s) + MoCp(CO)2(NO)(g) → 7 Mo2C(s) + Mo2N(s) + 3/2 MoO2(s) + 5/2 H2(g)", "electronic energy, and free energy at 200, 300 and 400 °C with each gas at 1 bar, in eV": {"rev-vdW-DF2": [-10.91, -11.78, -11.79, -11.84], "r²SCAN+rVV10": [-10.81, -11.68, -11.7, -11.74], "optB88-vdW": [-10.86, -11.73, -11.75, -11.79], "RPBE": [-6.62, -7.49, -7.5, -7.54]}, "agreement": "The functionals agree on the sign at 300 °C, where they differ by up to 4.29 eV, or 40% of its mean size."}, "(CH3)2NNH2": {"reaction": "8 Mo(s) + (CH3)2NNH2(g) → 2 Mo2C(s) + 2 Mo2N(s) + 4 H2(g)", "electronic energy, and free energy at 200, 300 and 400 °C with each gas at 1 bar, in eV": {"rev-vdW-DF2": [-3.04, -5.58, -5.91, -6.26], "r²SCAN+rVV10": [-2.55, -5.09, -5.43, -5.77], "optB88-vdW": [-3.06, -5.6, -5.93, -6.28], "RPBE": [-1.41, -3.95, -4.28, -4.63]}, "agreement": "The functionals agree on the sign at 300 °C, where they differ by up to 1.65 eV, or 31% of its mean size."}}, "decomposition_in_the_gas": {"method": "Single points in Gaussian bases in our DFT code, on PBE0-D3(BJ) structures, for the single steps that a search with the learned potential OrbMol-v2 found likeliest. Saddles have transition-state theory's rates, and bonds that break without one a ceiling, from rejoining at every collision. The rates are for 10 Pa of the vapour in 100 Pa of N2, and are forward ones alone, so less is lost where the products rejoin. Surfaces, chains and routes of several steps aren't counted, and can be far faster. Against 5 measured rates of silanes' and aluminium alkyls' eliminations at high pressure, the rates were off by a mean factor of 18.1 in ωB97M-V, 19.8 in PBE0-D3(BJ) and 86.0 in r²SCAN-D4. As free-energy barriers, in ωB97M-V, 8 differences between them of over 0.2 eV (0.68 on average) were 29% off, and 100% had the right sign. So ωB97M-V missed our pass mark (tenfold, with differences under 50% off and 85% right in sign). No transition metal's rate was checked, nor the slowing at low pressure. These rates aren't in the simulation.", "MoCp(CO)2(NO)": {"fastest_at_400_°C": "MoCp(CO)2(NO) → MoCp(CO)(NO) + CO", "log10 of a ceiling on the calculated channels' forward rate per second at 200, 300 and 400 °C": {"ωB97M-V": [-3.8, 0.0, 2.7], "PBE0-D3(BJ)": [-7.1, -2.7, 0.4], "r²SCAN-D4": [-8.1, -3.5, -0.3], "ωB97M(2)": [-5.1, -1.0, 1.8], "CCSD(T)": [-4.5, -0.5, 2.2]}}, "(CH3)2NNH2": {"fastest_at_400_°C": "(CH3)2NNH2 → N(CH3)2 + NH2", "log10 of a ceiling on the calculated channels' forward rate per second at 200, 300 and 400 °C": {"ωB97M-V": [-9.6, -4.9, -1.7], "PBE0-D3(BJ)": [-8.5, -4.0, -1.1], "r²SCAN-D4": [-6.3, -2.5, 0.1], "ωB97M(2)": [-10.2, -5.3, -2.0], "CCSD(T)": [-9.4, -4.7, -1.6]}}}}, "simulated_growth": {"about": "Simulated every 25 °C. Growth is the metal's atoms a nm² in the last cycle, and counts from 0.15. It's unlimited, as in chemical vapour deposition, if it's over 30 or if a dose of the precursor by itself still deposits over a quarter as much after 200 to 1,900 s of it, on the shared steps, which lack any traps or routes that this cycle's add. That deposit may then still be changing, by tenfold or more. What one reactant deposits otherwise is named at about that share, and etching is a net loss of the metal. Such rates assume an endless supply of gas. Self-limited growth needn't be saturated, since the cycle may clear the residues that stop a reactant by itself. A window is where growth is self-limited, the metal's share of the deposit is within 9 at.% of the film's, the precursor doesn't go on depositing with its residues, and no foreign solid is named. One is named only if it's favoured at the end of every dose (in unlimited growth, of the precursor's), among the elements and the incomplete set of compounds, nearly all binary, that were calculated. The face also has to hold over one atom a nm² of each of its foreign elements, even if only in whole ligands, so a solid may be favoured within a window too. Of several, the one that gains most for each of its atoms is named, though another may be more stable. All four functionals put every checked deposition from a halide, a carbonyl or RuO4 too far uphill, by about half of its enthalpy's mean size, so a lack of growth, or etching, may be false even where they agree.", "doubt": "The precursor's carbon has no sink in the model's main runs, so any that stays shuts the face, and limits the growth by assumption. A lack of deposition by the precursor alone, or a window's upper end, is therefore no sign that it's stable. In the other limit, if its carbon can also become graphite with no barrier, which may be too easy, the precursor alone first goes on depositing at 575 °C in rev-vdW-DF2. Only bare C atoms and chains become graphite, so any other fragments can jam the face, and delay that by over 100 K.", "rev-vdW-DF2": {"outcomes": {"50 to 650 °C": "no growth of Mo, with solid C favoured"}, "°C": [100, 150, 200, 250, 300, 350, 400], "Mo in a cycle": [0, 0, 0, 0, 0, 0, 0], "Mo from the precursor alone, with no sink for its carbon": [0, 0, 0, 0, 0, 0, 0], "Mo from the precursor alone, if its residues can form solids, and its carbon graphite, with no barrier": [0, 0, 0, 0, 0, 0, 0], "C left in broken ligands by its first dose": [0, 0, 0, 0, 0.03, 0.19, 1.0], "at_400_°C_where_the_cycles_give_no_growth": {"left_on_each_nm2": {"C2*": 6.3, "N*": 6.3, "C*": 0.83, "MoCpN(CO)*": 0.15}, "most_limiting_step": "The face is still slowly filling with C and N, of which the doses remove less than they bring."}}, "r²SCAN+rVV10": {"outcomes": {"50 to 650 °C": "no growth of Mo, with solid C favoured"}, "°C": [100, 150, 200, 250, 300, 350, 400], "Mo in a cycle": [0, 0, 0, 0, 0, 0, 0], "Mo from the precursor alone, with no sink for its carbon": [0, 0, 0, 0, 0, 0, 0], "Mo from the precursor alone, if its residues can form solids, and its carbon graphite, with no barrier": [0, 0, 0, 0, 0, 0, 0], "C left in broken ligands by its first dose": [0, 0, 0, 0, 0.0051, 0.04, 0.24], "at_400_°C_where_the_cycles_give_no_growth": {"left_on_each_nm2": {"O*": 2.2, "MoCpN(CO)*": 2.2, "C2*": 0.09}, "most_limiting_step": "The face is still slowly filling with C and N, of which the doses remove less than they bring."}}, "optB88-vdW": {"outcomes": {"50 to 650 °C": "no growth of Mo, with solid C favoured"}, "°C": [100, 150, 200, 250, 300, 350, 400], "Mo in a cycle": [0, 0, 0, 0, 0, 0, 0], "Mo from the precursor alone, with no sink for its carbon": [0, 0, 0, 0, 0, 0, 0], "Mo from the precursor alone, if its residues can form solids, and its carbon graphite, with no barrier": [0, 0, 0, 0, 0, 0, 0], "C left in broken ligands by its first dose": [0, 0, 0, 0, 0.039, 0.21, 0.89], "at_400_°C_where_the_cycles_give_no_growth": {"left_on_each_nm2": {"N*": 7.5, "C2*": 6.4, "C*": 1.0, "MoCpN(CO)*": 0.096}, "most_limiting_step": "The face is still slowly filling with C, of which the doses remove less than they bring."}}, "RPBE": {"outcomes": {"50 to 75 °C": "no growth of Mo, with solid Mo2C favoured", "100 to 650 °C": "no growth of Mo, with solid C favoured"}, "°C": [100, 150, 200, 250, 300, 350, 400], "Mo in a cycle": [0, 0, 0, 0, 0, 0, 0], "Mo from the precursor alone, with no sink for its carbon": [0, 0, 0, 0, 0, 0, 0], "Mo from the precursor alone, if its residues can form solids, and its carbon graphite, with no barrier": [0, 0, 0, 0, 0, 0, 0], "still_changing_in_the_last_cycle": "400 °C", "C left in broken ligands by its first dose": [0, 0, 0, 0.0097, 0.096, 0.54, 2.1], "at_400_°C_where_the_cycles_give_no_growth": {"left_on_each_nm2": {"C2*": 6.7, "N*": 3.7, "C*": 0.55, "O*": 0.073}, "most_limiting_step": "The face is still slowly filling with C and N, of which the doses remove less than they bring."}}, "rev-vdW-DF2, if every adsorbate crowds every other": {"50 to 650 °C": "no growth of Mo, with solid C favoured"}}, "one_simulated_cycle": {"about": "Cycle 100 of rev-vdW-DF2's simulation at 400 °C, on each nm². Only the largest amounts are given.", "doses": [{"dose": "MoCp(CO)2(NO)", "gases_given_off_less_taken_up": {}, "left_after_its_purge": {"C2*": 6.3, "N*": 6.3, "C*": 0.83, "MoCpN(CO)*": 0.15}}, {"dose": "(CH3)2NNH2", "gases_given_off_less_taken_up": {}, "left_after_its_purge": {"C2*": 6.3, "N*": 6.3, "C*": 0.83, "MoCpN(CO)*": 0.15}}]}, "simulated_window_up_to_400_°C": {"rev-vdW-DF2": "none", "r²SCAN+rVV10": "none", "optB88-vdW": "none", "RPBE": "none", "agreement": "No functional has one.", "rev-vdW-DF2, if every adsorbate crowds every other": "none"}}